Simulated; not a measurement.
{"formula": "K3ErY2O6", "space_group": "C2/m", "property": "relaxed structure and formation energy", "method": {"name": "r²SCAN", "program": "our DFT code", "known_error": "On compounds of trivalent lanthanides with 4f in the core in our tests, it missed measured volumes by 1.5% and five formation enthalpies by 0.1 eV per atom on average. Its competing phases and elements may have used any of our builds. Put on one zero, their energies agreed within 0.13 meV per atom in nine of ten, but about one magnetic run in fifty ended in another state."}, "notes": ["A learned potential took the relaxation's first steps, and DFT finished it. No distortion of lower symmetry was looked for, except any that an order of spins or orbitals brings, so the crystal may be unstable against one.", "The hull is built from a list of measured and predicted phases of these elements, in the same method. Most of those were relaxed by a learned potential and then loosely by DFT, which in a few left the potential's cell as it was.", "A label such as K1 counts that element's sites, in the structure's order.", "Our list of phases has no other structure of this formula, so none was compared.", "Er is calculated as trivalent, with its 4f electrons held in the core, so their moment and levels are left out. Its PAW file is pslibrary's, regenerated with an added f projector that was set by agreement with VASP.", "Holding 4f in the core leaves false steps in formation energy from one lanthanide to the next. In our tests against measurement, and relative to La₂O₃, the sesquioxides in plain r²SCAN are bound too weakly by 0.4 eV for each Pr, 0.25 for Nd and 0.1 for Sm, and too strongly by up to 0.1 for Tb to Er and 0.2 for Tm. Gd's and Lu's, with 4f in the valence, are 0.15 and 0.2 too weak on that scale. The steps are smaller in alloys. The energy above the hull mostly cancels these steps. A frozen 4f shell overstates the lanthanides' contraction. In our r²SCAN tests against measured cells, insulators' volumes were typically 2% too large with Pr or Nd and 1 to 2% too small with Dy to Tm, against 0.5% too large with Y, La or Lu.", "The gap in r²SCAN is usually too narrow, but the 4f levels that are left out, above all Pr's and Tb's, can really lie inside a wide gap, and make the real one narrower still."], "structure": {"cell": {"a": 5.959, "b": 10.321, "c": 6.501, "beta": 107.79}, "sites": [["K", "2a", 0, 0, 0], ["K", "4g", 0, 0.3338, 0], ["Er", "2d", 0, 0.5, 0.5], ["Y", "4h", 0, 0.1667, 0.5], ["O", "4i", 0.2316, 0, 0.6856], ["O", "8j", 0.227, 0.3349, 0.6857]], "relaxed_in": "r²SCAN", "before_relaxation": {"source": "a calculated one from the Alexandria database", "space_group": "C2/m", "cell": {"a": 6.019, "b": 10.425, "c": 6.574, "beta": 107.78}, "sites": [["K", "2a", 0, 0, 0], ["K", "4g", 0, 0.3336, 0], ["Er", "2d", 0, 0.5, 0.5], ["Y", "4h", 0, 0.1667, 0.5], ["O", "4i", 0.2317, 0, 0.6853], ["O", "8j", 0.2269, 0.3349, 0.6854]]}}, "values": {"formation_energy_eV_per_atom": -3.036, "energy_above_hull_meV_per_atom": 1, "band_gap_eV": 4.56, "gap_is_direct": false, "least_direct_gap_eV": 4.67, "density_g_per_cm3": 4.87, "volume_Å3_per_atom": 15.86, "magnetic_order_without_4f_moments": "none", "dimensions_of_bonding": 3, "is_polar": false, "nearest_neighbours_Å": {"Er–O": 2.28, "Y–O": 2.3, "K–O": 2.77}, "neighbours": {"K1": "6 O (4 at 2.77 and 2 at 2.79 Å) [KO₆ octahedron, angles 76 to 104°]", "K2": "6 O (4 at 2.77 and 2 at 2.80 Å) [KO₆ octahedron, angles 76 to 104°]", "Er": "6 O at 2.28 Å [ErO₆ octahedron, angles 83 to 97°]", "Y": "6 O at 2.30 Å [YO₆ octahedron, angles 82 to 97°]", "O1": "1 Er at 2.28 Å, 2 Y at 2.30 Å and 3 K (2 at 2.77 and 1 at 2.79 Å)", "O2": "1 Er at 2.28 Å, 2 Y at 2.30 Å and 3 K (2 at 2.77 and 1 at 2.80 Å)"}, "shortest_distances_of_other_pairs_Å": {"K–K": 3.43, "Er–Y": 3.44, "Y–Y": 3.44, "K–Er": 3.68, "K–Y": 3.68}, "lowest_mixture_of_other_formulas": [{"formula": "KYO2", "space_group": "R-3m", "share_of_atoms": 0.667, "formation_energy_eV_per_atom": -3.015, "structure_is_from": "the Materials Project"}, {"formula": "KErO2", "space_group": "R-3m", "share_of_atoms": 0.333, "formation_energy_eV_per_atom": -3.078, "structure_is_from": "the Materials Project"}], "energy_above_that_mixture_meV_per_atom": 1}, "notes_on_the_results": {"notes": ["Through its 6 O, Er shares edges with 6 Y. Through its 6 O, Y shares edges with 3 Er and 3 Y. That count leaves out K.", "The formation energy is relative to bcc K, hcp Er (taken without spin, though weak 5d moments would lower that metal by about 20 meV per atom in r²SCAN with 4f frozen), hcp Y (ferromagnetic in r²SCAN, unlike the real metal; the moments lower that metal by about 40 meV per Y atom) and O₂ molecules.", "No moments survive from a start with parallel spins.", "The band gap is indirect, from Γ to the zone-boundary point k = (0, 1, 0). The least direct gap lies at the zone-boundary point k = (0.5, 0.5, −0.5). Here k is in the reciprocal axes of the conventional cell."]}, "run_times": {"relaxation_and_ground_state": ["The learned potential PET-OMat, first guess at the structure, which DFT may not use (12 atoms): 9 s on 4 vCPUs (AMD EPYC).", "Our DFT code, r²SCAN single point, 2 runs (12 atoms): 14 s (48 k-points, spin-polarised) and 30 s (200 k-points) on 4 vCPUs (Intel Xeon).", "Our DFT code, r²SCAN relaxation (12 atoms, 48 k-points, 5 steps): 12 s on 4 vCPUs (Intel Xeon).", "Our DFT code, r²SCAN single point with band energies (12 atoms, 48 k-points, bands at 118 k-points): 17 s on 16 vCPUs (Intel Xeon).", "Our DFT code, r²SCAN single point with band energies, 2 runs (12 atoms, 48 k-points): 17 s (bands at 34 k-points) and 28 s (bands at 63 k-points) on 4 vCPUs (Intel Xeon).", "Together these used 12 vCPU-minutes."]}}